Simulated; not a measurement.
{"formula": "Ca3Ni3Al", "space_group": "Cmcm", "property": "Bader charges", "method": {"name": "r²SCAN, with Bader's analysis of the density", "program": "our DFT code", "known_error": "In our tests on over 100 crystals, our DFT code's and VASP's mean charges of an element differed by 0.01 e in the median, and by about 0.3 e at most, in perchlorates, where our DFT code's match a calculation with all the electrons."}, "notes": ["Sites are numbered by element in the order of the structure's list, and are given only where an element's atoms differ by 0.05 e or more.", "A Bader charge is not an oxidation state: in a salt it's usually smaller, and in an alloy it also counts how the atoms share the space.", "Our own script averages the atoms' charges, and gives any maximum of the density on a bond between two like atoms of a non-metal or metalloid to those atoms.", "Electrons between the atoms, as in an electride, count as an atom's unless the density has a maximum there."], "values": {"mean_charges_e": {"Ca": 1.27, "Ni": -1.52, "Al": 0.75}, "charges_of_unlike_sites_e": {"Ni1": -1.36, "Ni2": -1.59}, "mean_basin_volumes_Å3": {"Ca": 15.0, "Ni": 26.1, "Al": 17.0}}, "structure": {"cell": {"a": 4.081, "b": 10.561, "c": 13.036}, "sites": [["Ca", "4c", 0, 0.0077, 0.25], ["Ca", "8f", 0, 0.2778, 0.6068], ["Ni", "4c", 0, 0.3285, 0.25], ["Ni", "8f", 0, 0.4343, 0.0864], ["Al", "4a", 0, 0, 0]], "relaxed_in": "r²SCAN", "starting_structure": "a calculated one from the Alexandria database"}, "ground_state": {"method": "r²SCAN", "program": "our DFT code", "energy_above_hull_meV_per_atom": 41, "magnetic_order": "none"}, "run_times": {"this_property": ["Our DFT code, r²SCAN single point with Bader charges (14 atoms, 324 k-points): 19 s on 16 vCPUs (AMD EPYC)."]}}